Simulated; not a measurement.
{"material": "amorphous Ti₀.₈Zr₀.₂O₂ on GaAs", "family": "amorphous insulators on silicon, germanium and other cubic channels", "design": {"channel": "GaAs", "host": "Ti", "guest": "Zr", "share": 0.2, "nitrogen": 0}, "what": "one periodic stack of amorphous Ti₀.₈Zr₀.₂O₂ and GaAs(001), with two interfaces", "formula": "Ga48Ti36Zr9As40O102", "method": "A stack is periodic, with two abrupt interfaces on GaAs(001), and has no native oxide, interlayer, hydrogen or fixed charge. Both of the channel's faces end in Ga. The insulator has just enough extra anions to take the electrons of the faces' cut bonds. The insulator was melted and quenched between the faces by the learned potential PET-MAD, with every mass set to 25 u, under restraints that keep the channel whole, its back bonds free of anions, the anions apart and the film unpolarised. Then r²SCAN relaxed it for up to about eight steps at one k-point, with the channel's inner planes held, and lined up the two sides by the potentials at their atoms. The insulator's edges are medians over 6 cells of the glass alone, which PET-MAD quenched and r²SCAN relaxed. They are from PBE0 with 1/ε∞ of exact exchange, in one snapshot of PET-MAD's zero-point and 300 K vibrations. The channel's edges are HSE06's at r²SCAN's lattice, with the valence edge raised as spin–orbit coupling raises r²SCAN's. The code is our DFT code, but for the channel's lattice and spin–orbit shift and the glass's ε∞, which are VASP's.", "check_against_measurements": {"summary": "This method failed its check, against internal photoemission from one group on 12 channels and photoemission from seven groups on silicon. Between channels, a change in the insulator's conduction edge over the channel's valence edge was 0.68 eV off (root mean square), where 0.5 was allowed and predicting no change gives 0.70. A change of insulator was 0.69 eV off for electrons, against 0.64, and 0.87 for holes, against 0.92. Without silica, both were about twice as far off as predicting no change. Against internal photoemission, the conduction edges of insulators other than silica lay 0.5 eV too low on silicon, on average, and 0.5 eV too high on germanium. Barriers for holes were 0.7 eV too high on average, and Al₂O₃'s and HfO₂'s on silicon 0.9 to 2.3 eV too high. Nine of the alloy channels weren't compared, SiGe among them. The channel's gap, which the barrier for electrons subtracts, is unchecked, as are the density, the permittivity and the bonds.", "properties": {}}, "caveats": ["The potential feels no long-range field, and it sets where the ions near the interface end up, and so the interface's dipole. Melting eight pairs again in r²SCAN moved their mean barriers by up to 0.7 eV, and the standard errors leave that out.", "A stack has a gap if r²SCAN gives it over 0.3 eV at its one k-point. The others are averaged in, and the mean is unsound if they are the majority.", "By our own rule, a cell is partly crystallised if its cations' strongest Bragg peak is over half a perfect crystal's. Glassy ones have 0.15 to 0.4 of it, and some lie between.", "The hybrid's gaps of these glasses can miss those of real films by about 2 eV either way. Silica's is 9.9 eV against a measured 8.9 (Afanas'ev and Stesmans, 2000)."], "this_stack": {"electron_barrier_ev": 1.185, "hole_barrier_ev": 2.362, "r2scan_gap_at_one_k_point_ev": 1.681}, "mean_of_all_stacks": {"electron_barrier_ev": 0.721, "hole_barrier_ev": 2.827, "percent_with_a_gap": 100.0}, "partly_crystallised": false, "strongest_bragg_peak_of_the_cations": 0.185, "mean_atom_of_the_channel_faces": {"bonds_to_insulator_anions": 2.062, "bonds_to_insulator_cations": 0.125, "bonds_along_the_face": 0.0, "share_with_under_four_bonds": 0.062}, "largest_force_left_ev_angstrom": 0.048, "quench_ps": 13.8, "structure_from_learned_potential": {"lattice_angstrom": [[11.336, 0.0, 0.0], [0.0, 11.336, 0.0], [0.0, 0.0, 32.381]], "sites_fractional": [["Ga", 0.0308, 0.001, 0.4434], ["Ga", 0.2102, 0.2213, 0.4257], ["Ga", 0.0131, 0.5418, 0.4373], ["Ga", 0.2374, 0.7496, 0.4321], ["Ga", 0.5299, 0.0367, 0.4426], ["Ga", 0.7442, 0.2481, 0.427], ["Ga", 0.5385, 0.5108, 0.4448], ["Ga", 0.7664, 0.7997, 0.4388], ["As", 0.1196, 0.3907, 0.3948], ["As", 0.3794, 0.1274, 0.3956], ["As", 0.1259, 0.8821, 0.3897], ["As", 0.3832, 0.6199, 0.4], ["As", 0.6252, 0.3873, 0.3895], ["As", 0.8879, 0.1222, 0.3953], ["As", 0.6225, 0.893, 0.3952], ["As", 0.8668, 0.6412, 0.3959], ["Ga", 0.9978, 0.2531, 0.3505], ["Ga", 0.2555, 0.003, 0.3491], ["Ga", 0.9983, 0.7533, 0.3497], ["Ga", 0.2576, 0.5051, 0.3514], ["Ga", 0.4998, 0.2551, 0.3497], ["Ga", 0.7566, 0.0066, 0.3504], ["Ga", 0.499, 0.7507, 0.3532], ["Ga", 0.7545, 0.507, 0.3492], ["As", 0.125, 0.125, 0.3063], ["As", 0.375, 0.375, 0.3063], ["As", 0.125, 0.625, 0.3063], ["As", 0.375, 0.875, 0.3063], ["As", 0.625, 0.125, 0.3063], ["As", 0.875, 0.375, 0.3063], ["As", 0.625, 0.625, 0.3063], ["As", 0.875, 0.875, 0.3063], ["Ga", 0.0, 0.0, 0.2626], ["Ga", 0.25, 0.25, 0.2626], ["Ga", 0.0, 0.5, 0.2626], ["Ga", 0.25, 0.75, 0.2626], ["Ga", 0.5, 0.0, 0.2626], ["Ga", 0.75, 0.25, 0.2626], ["Ga", 0.5, 0.5, 0.2626], ["Ga", 0.75, 0.75, 0.2626], ["As", 0.125, 0.375, 0.2188], ["As", 0.375, 0.125, 0.2188], ["As", 0.125, 0.875, 0.2188], ["As", 0.375, 0.625, 0.2188], ["As", 0.625, 0.375, 0.2188], ["As", 0.875, 0.125, 0.2188], ["As", 0.625, 0.875, 0.2188], ["As", 0.875, 0.625, 0.2188], ["Ga", 0.0, 0.25, 0.175], ["Ga", 0.25, 0.0, 0.175], ["Ga", 0.0, 0.75, 0.175], ["Ga", 0.25, 0.5, 0.175], ["Ga", 0.5, 0.25, 0.175], ["Ga", 0.75, 0.0, 0.175], ["Ga", 0.5, 0.75, 0.175], ["Ga", 0.75, 0.5, 0.175], ["As", 0.125, 0.125, 0.1313], ["As", 0.375, 0.375, 0.1313], ["As", 0.125, 0.625, 0.1313], ["As", 0.375, 0.875, 0.1313], ["As", 0.625, 0.125, 0.1313], ["As", 0.875, 0.375, 0.1313], ["As", 0.625, 0.625, 0.1313], ["As", 0.875, 0.875, 0.1313], ["Ga", 0.9995, 0.0006, 0.0881], ["Ga", 0.2513, 0.2491, 0.0853], ["Ga", 0.005, 0.4975, 0.0864], ["Ga", 0.2489, 0.745, 0.0869], ["Ga", 0.5019, 0.0018, 0.0876], ["Ga", 0.753, 0.2438, 0.0876], ["Ga", 0.4975, 0.4992, 0.0877], ["Ga", 0.7551, 0.7458, 0.0875], ["As", 0.1215, 0.3701, 0.0399], ["As", 0.3865, 0.1288, 0.0412], ["As", 0.1211, 0.8735, 0.0449], ["As", 0.3673, 0.6137, 0.0426], ["As", 0.6255, 0.3688, 0.0466], ["As", 0.874, 0.117, 0.0421], ["As", 0.626, 0.8711, 0.047], ["As", 0.8865, 0.6253, 0.042], ["Ga", 0.9873, 0.2483, 0.9974], ["Ga", 0.2713, 0.9773, 0.0073], ["Ga", 0.997, 0.7637, 0.9961], ["Ga", 0.2705, 0.4671, 0.9958], ["Ga", 0.5101, 0.2607, 0.9951], ["Ga", 0.7684, 0.9648, 0.0022], ["Ga", 0.4959, 0.7483, 0.0056], ["Ga", 0.7313, 0.5161, 0.0083], ["O", 0.0874, 0.1464, 0.5814], ["Ti", 0.1076, 0.642, 0.5178], ["Ti", 0.6204, 0.4712, 0.7698], ["O", 0.2725, 0.0031, 0.8231], ["Ti", 0.3643, 0.7594, 0.579], ["O", 0.9404, 0.3992, 0.6397], ["O", 0.0897, 0.6015, 0.8704], ["O", 0.4672, 0.3583, 0.7694], ["Zr", 0.5524, 0.7666, 0.7991], ["O", 0.329, 0.7141, 0.7085], ["O", 0.9568, 0.557, 0.7041], ["O", 0.4156, 0.4205, 0.8527], ["O", 0.0824, 0.7216, 0.9511], ["O", 0.8547, 0.1983, 0.8129], ["Ti", 0.7413, 0.262, 0.8447], ["O", 0.4511, 0.5277, 0.6551], ["O", 0.4677, 0.9886, 0.9129], ["O", 0.5077, 0.8342, 0.7432], ["Ti", 0.9916, 0.6942, 0.6737], ["O", 0.7795, 0.3443, 0.4711], ["O", 0.894, 0.9026, 0.4534], ["O", 0.1141, 0.6633, 0.4581], ["Ti", 0.2238, 0.9129, 0.5159], ["O", 0.7613, 0.9485, 0.7229], ["O", 0.9798, 0.4077, 0.8092], ["O", 0.0627, 0.938, 0.501], ["O", 0.8759, 0.3128, 0.9639], ["O", 0.4553, 0.0609, 0.7676], ["Ti", 0.2994, 0.8443, 0.8388], ["O", 0.1345, 0.9584, 0.7658], ["Ti", 0.1825, 0.2428, 0.6153], ["O", 0.0972, 0.1606, 0.8056], ["O", 0.7142, 0.4799, 0.9525], ["O", 0.7373, 0.9441, 0.8743], ["O", 0.5994, 0.2284, 0.9473], ["O", 0.1172, 0.0788, 0.8757], ["O", 0.7634, 0.3899, 0.8788], ["Ti", 0.8888, 0.6142, 0.5729], ["Zr", 0.7342, 0.0832, 0.5798], ["Ti", 0.2027, 0.483, 0.572], ["O", 0.7467, 0.939, 0.6154], ["O", 0.4955, 0.9785, 0.4928], ["Ti", 0.8092, 0.3578, 0.6121], ["O", 0.6082, 0.639, 0.469], ["Zr", 0.0655, 0.4105, 0.6814], ["O", 0.0815, 0.9952, 0.6823], ["O", 0.5594, 0.9478, 0.6826], ["Ti", 0.971, 0.2253, 0.7757], ["O", 0.9704, 0.5038, 0.4903], ["O", 0.7104, 0.2499, 0.544], ["O", 0.282, 0.1353, 0.6342], ["O", 0.0681, 0.765, 0.7238], ["O", 0.8713, 0.8537, 0.9761], ["Ti", 0.605, 0.5432, 0.6647], ["O", 0.708, 0.9799, 0.9495], ["Ti", 0.3455, 0.3935, 0.8066], ["Zr", 0.1973, 0.6646, 0.7508], ["O", 0.1237, 0.6735, 0.6465], ["O", 0.3166, 0.9683, 0.708], ["O", 0.6208, 0.4766, 0.7149], ["O", 0.2027, 0.7585, 0.5406], ["O", 0.2691, 0.797, 0.8967], ["O", 0.5375, 0.5933, 0.7905], ["Ti", 0.9288, 0.5008, 0.7609], ["Ti", 0.535, 0.2096, 0.7891], ["O", 0.9501, 0.1117, 0.7403], ["O", 0.1204, 0.8403, 0.8433], ["Zr", 0.3632, 0.4051, 0.9138], ["Ti", 0.2006, 0.0932, 0.6836], ["O", 0.7219, 0.7145, 0.9141], ["O", 0.1981, 0.5238, 0.7066], ["O", 0.3444, 0.2173, 0.8098], ["O", 0.2433, 0.5187, 0.7924], ["Ti", 0.2966, 0.0491, 0.7642], ["O", 0.4979, 0.7286, 0.5514], ["O", 0.2133, 0.3134, 0.5579], ["O", 0.994, 0.2611, 0.5138], ["O", 0.7938, 0.2017, 0.6199], ["O", 0.7679, 0.1816, 0.8973], ["O", 0.5945, 0.1624, 0.8444], ["O", 0.1911, 0.3585, 0.8428], ["O", 0.4592, 0.8238, 0.8466], ["Ti", 0.597, 0.2731, 0.5046], ["Ti", 0.4195, 0.8525, 0.693], ["O", 0.041, 0.6054, 0.7837], ["Zr", 0.9728, 0.9351, 0.7273], ["O", 0.7277, 0.7496, 0.8169], ["O", 0.3831, 0.7818, 0.6361], ["Ti", 0.7772, 0.895, 0.8212], ["O", 0.8468, 0.0025, 0.5391], ["O", 0.5628, 0.0485, 0.5737], ["O", 0.899, 0.8316, 0.6796], ["Zr", 0.722, 0.8588, 0.6661], ["O", 0.3035, 0.601, 0.5914], ["O", 0.1956, 0.4176, 0.6293], ["O", 0.6344, 0.1558, 0.749], ["O", 0.109, 0.2346, 0.667], ["O", 0.2866, 0.8612, 0.4696], ["Ti", 0.1337, 0.1887, 0.5313], ["O", 0.89, 0.6611, 0.6235], ["O", 0.4953, 0.7456, 0.9441], ["O", 0.2215, 0.5299, 0.5178], ["O", 0.6462, 0.9438, 0.7944], ["O", 0.6177, 0.6323, 0.9951], ["Ti", 0.9007, 0.8805, 0.5122], ["O", 0.3451, 0.9137, 0.5601], ["Ti", 0.0927, 0.7445, 0.8962], ["O", 0.5008, 0.5138, 0.9186], ["O", 0.8566, 0.4415, 0.563], ["O", 0.6248, 0.1672, 0.4568], ["Ti", 0.609, 0.6143, 0.9373], ["O", 0.2492, 0.9861, 0.9496], ["Zr", 0.6235, 0.075, 0.9043], ["O", 0.1179, 0.137, 0.4595], ["O", 0.4644, 0.2052, 0.5229], ["Ti", 0.887, 0.3746, 0.5109], ["O", 0.7799, 0.5215, 0.7726], ["Ti", 0.3861, 0.8652, 0.932], ["O", 0.2421, 0.4966, 0.9406], ["O", 0.6895, 0.4466, 0.6302], ["Ti", 0.8032, 0.8476, 0.9192], ["O", 0.9526, 0.7328, 0.5348], ["O", 0.9425, 0.8192, 0.8942], ["Ti", 0.6331, 0.7039, 0.5194], ["Ti", 0.0808, 0.9784, 0.8181], ["O", 0.5331, 0.4109, 0.488], ["O", 0.984, 0.3527, 0.7352], ["Ti", 0.1007, 0.5011, 0.8263], ["O", 0.0603, 0.5576, 0.5683], ["Ti", 0.1823, 0.1141, 0.9254], ["O", 0.9281, 0.9313, 0.7984], ["O", 0.258, 0.0792, 0.5223], ["O", 0.6574, 0.3336, 0.8013], ["O", 0.0888, 0.1718, 0.9632], ["Ti", 0.4422, 0.05, 0.5385], ["O", 0.3876, 0.3523, 0.9759], ["O", 0.3805, 0.8651, 0.9914], ["Ti", 0.6117, 0.9968, 0.739], ["O", 0.741, 0.8127, 0.4968], ["O", 0.2852, 0.2238, 0.901], ["O", 0.7351, 0.6357, 0.5529], ["O", 0.2368, 0.1657, 0.7335], ["Zr", 0.2939, 0.6049, 0.6579], ["Ti", 0.2169, 0.1988, 0.8444], ["O", 0.6445, 0.7005, 0.6655], ["O", 0.2968, 0.7583, 0.7924], ["Ti", 0.7519, 0.3257, 0.9307]]}, "structure_after_r2scan": {"lattice_angstrom": [[11.336, 0.0, 0.0], [0.0, 11.336, 0.0], [0.0, 0.0, 32.381]], "sites_fractional": [["Ga", 0.0293, 0.9975, 0.4441], ["Ga", 0.2114, 0.2197, 0.4267], ["Ga", 0.0153, 0.5416, 0.4346], ["Ga", 0.2389, 0.7464, 0.4316], ["Ga", 0.5297, 0.0325, 0.4439], ["Ga", 0.7421, 0.2425, 0.4289], ["Ga", 0.5371, 0.5018, 0.4459], ["Ga", 0.7679, 0.7973, 0.4387], ["As", 0.1207, 0.3877, 0.3944], ["As", 0.3799, 0.1255, 0.3963], ["As", 0.1266, 0.8805, 0.3901], ["As", 0.3842, 0.6164, 0.4004], ["As", 0.6263, 0.3829, 0.3905], ["As", 0.8874, 0.1208, 0.3963], ["As", 0.6226, 0.8908, 0.3956], ["As", 0.8662, 0.6407, 0.3952], ["Ga", 0.9971, 0.2514, 0.3505], ["Ga", 0.2551, 0.0026, 0.3493], ["Ga", 0.9985, 0.7532, 0.3495], ["Ga", 0.2581, 0.5046, 0.3513], ["Ga", 0.4991, 0.2535, 0.35], ["Ga", 0.7557, 0.0052, 0.3508], ["Ga", 0.4993, 0.7492, 0.3533], ["Ga", 0.7536, 0.5057, 0.3494], ["As", 0.125, 0.125, 0.3063], ["As", 0.375, 0.375, 0.3063], ["As", 0.125, 0.625, 0.3063], ["As", 0.375, 0.875, 0.3063], ["As", 0.625, 0.125, 0.3063], ["As", 0.875, 0.375, 0.3063], ["As", 0.625, 0.625, 0.3063], ["As", 0.875, 0.875, 0.3063], ["Ga", 0.0, 0.0, 0.2626], ["Ga", 0.25, 0.25, 0.2626], ["Ga", 0.0, 0.5, 0.2626], ["Ga", 0.25, 0.75, 0.2626], ["Ga", 0.5, 0.0, 0.2626], ["Ga", 0.75, 0.25, 0.2626], ["Ga", 0.5, 0.5, 0.2626], ["Ga", 0.75, 0.75, 0.2626], ["As", 0.125, 0.375, 0.2188], ["As", 0.375, 0.125, 0.2188], ["As", 0.125, 0.875, 0.2188], ["As", 0.375, 0.625, 0.2188], ["As", 0.625, 0.375, 0.2188], ["As", 0.875, 0.125, 0.2188], ["As", 0.625, 0.875, 0.2188], ["As", 0.875, 0.625, 0.2188], ["Ga", 0.0, 0.25, 0.175], ["Ga", 0.25, 0.0, 0.175], ["Ga", 0.0, 0.75, 0.175], ["Ga", 0.25, 0.5, 0.175], ["Ga", 0.5, 0.25, 0.175], ["Ga", 0.75, 0.0, 0.175], ["Ga", 0.5, 0.75, 0.175], ["Ga", 0.75, 0.5, 0.175], ["As", 0.125, 0.125, 0.1313], ["As", 0.375, 0.375, 0.1313], ["As", 0.125, 0.625, 0.1313], ["As", 0.375, 0.875, 0.1313], ["As", 0.625, 0.125, 0.1313], ["As", 0.875, 0.375, 0.1313], ["As", 0.625, 0.625, 0.1313], ["As", 0.875, 0.875, 0.1313], ["Ga", 0.0005, 0.9991, 0.0878], ["Ga", 0.251, 0.248, 0.0851], ["Ga", 0.0053, 0.4963, 0.0863], ["Ga", 0.2492, 0.7445, 0.0867], ["Ga", 0.5027, 0.9999, 0.0875], ["Ga", 0.7537, 0.2427, 0.0877], ["Ga", 0.4986, 0.4975, 0.0875], ["Ga", 0.7553, 0.7449, 0.0874], ["As", 0.1193, 0.3666, 0.0395], ["As", 0.3856, 0.1255, 0.0411], ["As", 0.121, 0.8715, 0.0442], ["As", 0.3656, 0.6097, 0.0428], ["As", 0.6251, 0.3658, 0.0462], ["As", 0.8718, 0.1132, 0.0422], ["As", 0.624, 0.8672, 0.0465], ["As", 0.8855, 0.6233, 0.0419], ["Ga", 0.9839, 0.243, 0.997], ["Ga", 0.2723, 0.9738, 0.0065], ["Ga", 0.9963, 0.7601, 0.9958], ["Ga", 0.2695, 0.4628, 0.9961], ["Ga", 0.5079, 0.2572, 0.9952], ["Ga", 0.7675, 0.9603, 0.0021], ["Ga", 0.4942, 0.7419, 0.0051], ["Ga", 0.7318, 0.5119, 0.008], ["O", 0.0837, 0.1347, 0.5791], ["Ti", 0.1033, 0.6327, 0.5163], ["Ti", 0.6127, 0.4512, 0.767], ["O", 0.2663, 0.9862, 0.8198], ["Ti", 0.3588, 0.7452, 0.5775], ["O", 0.9221, 0.3745, 0.6347], ["O", 0.0849, 0.5898, 0.8684], ["O", 0.46, 0.3424, 0.7694], ["Zr", 0.5464, 0.7488, 0.7983], ["O", 0.3232, 0.6905, 0.7067], ["O", 0.9462, 0.5426, 0.7007], ["O", 0.4038, 0.4253, 0.8525], ["O", 0.0793, 0.7119, 0.9509], ["O", 0.851, 0.185, 0.8133], ["Ti", 0.7358, 0.2511, 0.8442], ["O", 0.4401, 0.5048, 0.6544], ["O", 0.4658, 0.9742, 0.9114], ["O", 0.4974, 0.8179, 0.7428], ["Ti", 0.9866, 0.6824, 0.6719], ["O", 0.7749, 0.3318, 0.4754], ["O", 0.8952, 0.8971, 0.4545], ["O", 0.1141, 0.661, 0.4571], ["Ti", 0.2207, 0.9037, 0.5166], ["O", 0.7507, 0.9249, 0.7231], ["O", 0.9723, 0.3931, 0.8065], ["O", 0.06, 0.9374, 0.5028], ["O", 0.869, 0.3027, 0.9637], ["O", 0.4436, 0.0461, 0.7674], ["Ti", 0.289, 0.8297, 0.8369], ["O", 0.1203, 0.9408, 0.7647], ["Ti", 0.1772, 0.2291, 0.6131], ["O", 0.0922, 0.1478, 0.8037], ["O", 0.7137, 0.4729, 0.9526], ["O", 0.7311, 0.9332, 0.8743], ["O", 0.5948, 0.2216, 0.9469], ["O", 0.1149, 0.0682, 0.8746], ["O", 0.7525, 0.38, 0.8777], ["Ti", 0.8849, 0.6028, 0.5715], ["Zr", 0.7236, 0.0641, 0.5828], ["Ti", 0.199, 0.4679, 0.5687], ["O", 0.7339, 0.9143, 0.615], ["O", 0.4992, 0.9682, 0.4938], ["Ti", 0.7869, 0.3312, 0.6058], ["O", 0.607, 0.6307, 0.4693], ["Zr", 0.0445, 0.3943, 0.6762], ["O", 0.0718, 0.981, 0.6812], ["O", 0.552, 0.9264, 0.6816], ["Ti", 0.9638, 0.2127, 0.7746], ["O", 0.9687, 0.5062, 0.4878], ["O", 0.7037, 0.2446, 0.5521], ["O", 0.2758, 0.1214, 0.6326], ["O", 0.059, 0.7495, 0.7222], ["O", 0.8709, 0.8507, 0.9763], ["Ti", 0.594, 0.5186, 0.6628], ["O", 0.7051, 0.9731, 0.9496], ["Ti", 0.3393, 0.3839, 0.807], ["Zr", 0.1882, 0.6466, 0.748], ["O", 0.1191, 0.6667, 0.6443], ["O", 0.3066, 0.9416, 0.7043], ["O", 0.6142, 0.4464, 0.7118], ["O", 0.2001, 0.7461, 0.5401], ["O", 0.2618, 0.7877, 0.8963], ["O", 0.5322, 0.5767, 0.7863], ["Ti", 0.921, 0.4843, 0.758], ["Ti", 0.5255, 0.193, 0.7895], ["O", 0.941, 0.0965, 0.7401], ["O", 0.1119, 0.8306, 0.8435], ["Zr", 0.3585, 0.3982, 0.9141], ["Ti", 0.1908, 0.0793, 0.6813], ["O", 0.7201, 0.7075, 0.9157], ["O", 0.1837, 0.5066, 0.7033], ["O", 0.3497, 0.2095, 0.8147], ["O", 0.2344, 0.5066, 0.7906], ["Ti", 0.2897, 0.0121, 0.759], ["O", 0.4926, 0.717, 0.5501], ["O", 0.2166, 0.2978, 0.5563], ["O", 0.0009, 0.2632, 0.513], ["O", 0.7789, 0.1797, 0.6239], ["O", 0.7635, 0.1725, 0.897], ["O", 0.5898, 0.1496, 0.8442], ["O", 0.183, 0.3455, 0.8396], ["O", 0.4482, 0.8018, 0.8447], ["Ti", 0.6002, 0.2672, 0.5073], ["Ti", 0.414, 0.8273, 0.6906], ["O", 0.0314, 0.5908, 0.7813], ["Zr", 0.9629, 0.9208, 0.7265], ["O", 0.7193, 0.7348, 0.8183], ["O", 0.3784, 0.7623, 0.6346], ["Ti", 0.7672, 0.8816, 0.8212], ["O", 0.8407, 0.9938, 0.5409], ["O", 0.5513, 0.0372, 0.5767], ["O", 0.8913, 0.8177, 0.6784], ["Zr", 0.7126, 0.8345, 0.6661], ["O", 0.2985, 0.583, 0.5894], ["O", 0.1816, 0.4048, 0.6266], ["O", 0.6248, 0.1359, 0.7487], ["O", 0.1028, 0.2194, 0.6653], ["O", 0.2852, 0.8553, 0.4705], ["Ti", 0.1336, 0.177, 0.5289], ["O", 0.8835, 0.6468, 0.6224], ["O", 0.4884, 0.7331, 0.9437], ["O", 0.2158, 0.5178, 0.5151], ["O", 0.6352, 0.9272, 0.7944], ["O", 0.616, 0.6258, 0.995], ["Ti", 0.8985, 0.8741, 0.5134], ["O", 0.3416, 0.9008, 0.5602], ["Ti", 0.0881, 0.7323, 0.8959], ["O", 0.5007, 0.4998, 0.9196], ["O", 0.851, 0.4331, 0.5603], ["O", 0.626, 0.1602, 0.4595], ["Ti", 0.6066, 0.6045, 0.9375], ["O", 0.2489, 0.9816, 0.9489], ["Zr", 0.6197, 0.0648, 0.9043], ["O", 0.1206, 0.1326, 0.4604], ["O", 0.4676, 0.1949, 0.5228], ["Ti", 0.8931, 0.376, 0.5093], ["O", 0.7719, 0.5053, 0.7696], ["Ti", 0.3811, 0.854, 0.9312], ["O", 0.2406, 0.4923, 0.9408], ["O", 0.6742, 0.4255, 0.6256], ["Ti", 0.8007, 0.8405, 0.9196], ["O", 0.9505, 0.7258, 0.535], ["O", 0.9389, 0.8086, 0.8949], ["Ti", 0.6305, 0.6984, 0.5188], ["Ti", 0.0711, 0.9668, 0.8172], ["O", 0.535, 0.4026, 0.4899], ["O", 0.973, 0.3371, 0.7323], ["Ti", 0.0922, 0.4894, 0.824], ["O", 0.0558, 0.5446, 0.566], ["Ti", 0.1772, 0.1073, 0.9247], ["O", 0.918, 0.9182, 0.7989], ["O", 0.2617, 0.069, 0.5225], ["O", 0.6513, 0.3172, 0.7998], ["O", 0.0848, 0.1639, 0.9633], ["Ti", 0.4389, 0.04, 0.5383], ["O", 0.3825, 0.3461, 0.9766], ["O", 0.379, 0.8589, 0.9907], ["Ti", 0.6018, 0.9788, 0.7382], ["O", 0.7402, 0.8066, 0.4965], ["O", 0.2771, 0.2184, 0.9006], ["O", 0.7311, 0.6282, 0.5521], ["O", 0.2335, 0.1382, 0.7326], ["Zr", 0.2825, 0.5829, 0.6557], ["Ti", 0.2125, 0.1869, 0.8428], ["O", 0.6327, 0.6766, 0.6665], ["O", 0.28, 0.7498, 0.7893], ["Ti", 0.7451, 0.3161, 0.9303]]}, "definitions": "The barrier for holes is the channel's valence edge less the insulator's, and that for electrons is the insulator's conduction edge less the channel's. By our own rule, the glass's valence edge passes over one filled level for every 20 anions, which in oxides usually puts it 0.2 to 0.7 eV under the highest, and with nitrogen can put it further. Its conduction edge passes over up to as many empty levels that are spread over fewer than ten atoms.", "run_times": ["r²SCAN and HSE06 on the channel's crystal in our DFT code (8 atoms): 46 s on 16 vCPUs (Intel Xeon).", "melt, quench and vibrations of the glass with PET-MAD, 6 runs (105 atoms): 916 to 2,461 s each on 4 vCPUs (AMD EPYC, Intel Xeon).", "r²SCAN relaxation of the glass in our DFT code, 6 runs (105 atoms): 199 to 940 s each on 16 vCPUs (AMD EPYC, Intel Xeon).", "levels of the glass in our DFT code, once with HSE06 and twice with dielectric-dependent PBE0, 6 runs (105 atoms): 274 to 733 s each on 16 vCPUs (AMD EPYC, Intel Xeon).", "melt and quench of the insulator on the channel with PET-MAD, 10 runs (235 atoms): 598 to 2,184 s each on 16 vCPUs (AMD EPYC, Intel Xeon).", "r²SCAN relaxation of the stack in our DFT code, 10 runs (235 atoms): 234 to 492 s each on 16 vCPUs (AMD EPYC, Intel Xeon)."]}